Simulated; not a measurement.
{"property": "formation energy and charge levels of a defect in a 2D semiconductor or insulator", "host": "monolayer PdS₂ (pentagonal)", "formula": "PdS2", "defect": "an adatom of H", "symbol": "H_ad", "series": ["Adatoms on monolayer PdS₂, with what is put in changing", "Monolayers with H as an adatom, with the host changing"], "method": "Plane-wave PAW DFT in our DFT code, on a free-standing monolayer that repeats only in its plane, with no symmetry and no vibrations. r²SCAN+rVV10 made 115 rough relaxations in a cell of 48 sites at one k-point, from different sites, remade bonds, random moves and net spins, and from the lowest neutral shapes among 120 relaxations in the learned potential PET-MAD and in another. r²SCAN+rVV10 relaxed the lowest few at each charge in the main cell of 72 sites at Γ, and HSE06, which has no dispersion here, relaxed the lowest few of those, and each charge's shape at the next. r²SCAN+rVV10 also tried HSE06's lowest. rev-vdW-DF2 relaxed only r²SCAN+rVV10's lowest, or failing that HSE06's. Each of these three functionals has its own lattice, which is held. Forces were brought under 0.025 eV/Å. The charges from −2 to +2 were tried. The screened hybrid is a single point on HSE06's structure. It is r²SCAN with a share of exact exchange that follows the sheet's calculated screening, from 7% at short range to 100% at long range. Spin–orbit coupling is only in the values that name it, which are single points with any moment along the normal. Each listed charge's lowest state in the main cell was tested by our DFT code's search for lower electronic states. A charged cell is corrected to a lone defect by our own form of the dielectric-slab correction (after Komsa and others, Phys. Rev. X 4, 031044), with r²SCAN+rVV10's static polarisabilities and the far atoms' potentials.", "lab_check_and_known_error": "This kind missed its lab check for levels, sites and ionisation energies, and passed it for the type of doping. The levels were measured by tunnelling in Mo and W dichalcogenides on substrates, while these sheets are free, and are themselves uncertain by 0.1 to 0.35 eV. With spin–orbit shifts added, HSE06's one-electron levels missed 21 measured depths by 0.30 eV on average (14% of the gap, against a mark of 10%), mostly by being shallower, and ordered 87% of clearly different pairs rightly. Its charge transition levels missed 12 by 0.29 eV (15%), the screened hybrid's by 0.27 (14%), and both ordered only 55% rightly. HSE06 had the measured type of doping in 24 of 26 cases, and the site, shape or spin in 10 of 14, some of them measured on thicker crystals, and two hosts' ionisation energies missed by 3% on average. Before doubtful measurements were set aside those were 25 of 29, 10 of 15 and, for three hosts, 6%. No formation energy was checked against a measurement. In r²SCAN+rVV10, and mostly in Mo and W dichalcogenides, a cell about twice as large moved formation energies and levels by 0.02 eV on average (under 1% of the mean energy or gap), though a shallow carrier's can move by 0.2. In that functional VASP repeated 49 formation energies to 0.02 eV on average (0.7% of their mean size), and 99 levels to under 0.01 eV (0.3% of the gap). In 59 cases from across this kind, a search with three times the starts found an HSE06 state that was over 0.1 eV lower (4% of a typical gap) at 10 of 195 charges, by up to 0.85 eV, though at none in a Mo or W dichalcogenide.", "definitions": "A defect counts as named while its guests stay near their sites and no other atom leaves its own by most of a bond. Other defects of the same atoms, such as swaps, weren't searched in full. Charge transition levels are thermodynamic, between the lowest shapes and spins found at each charge, and include the weakly screened energy of charging a sheet in vacuum. Of the band gaps, only the screened hybrid's and G₀W₀'s have that energy too, so a level just beyond another method's edge (a negative depth) can be inside a free sheet's gap. The screened hybrid's depths can be a few tenths of an eV too large, as its gap is mostly wider than G₀W₀'s and lacks spin–orbit coupling. A substrate or a dielectric would narrow the gap, and make donors and acceptors shallower. A carrier spreads over the cell if its mean weight on the outer half of the atoms is over 60% of that on all. A charge that is only such a carrier isn't counted, and a method that doesn't hold a charge has no value for its levels. A defect that is positive at mid-gap acts as a donor, and one that is negative as an acceptor, while a neutral one may still be a deep trap. There two charges are given where a level lies within 0.1 eV, and a neutral defect's spread carrier counts as given up. The screening length is 2π times the in-plane polarisability. One-electron levels are Kohn–Sham eigenvalues above that method's valence band, aligned by the far atoms with no charge correction. They're among the ten bands on either side of the last filled one, less those that spread over the cell. Without spin or spin–orbit coupling each holds two electrons. HSE06's solid reservoirs have r²SCAN+rVV10's cells, which are scaled to its own minimum unless they hold layers, chains or molecules. In a limit that is rich in one of the host's elements, the monolayer sets the other's, and no further compound is considered. A method in which the monolayer is unstable against its elements has no such limits. Heights count from the bent sheet, and nearest atoms are in Å from the defect's middle, with z along the normal. Moments are Hirshfeld's. A small v is a vacancy.", "notes": ["HSE06 suits metals poorly, so its formation energies that rest on metallic Pd are less sure, though the levels don't rest on that. In HSE06, r²SCAN+rVV10 and rev-vdW-DF2 that metal has a cohesion of about 3.0, 4.4 and 4.0 eV an atom.", "At the charge +2, r²SCAN+rVV10 didn't hold a further hole at the defect.", "At the charge -2, r²SCAN+rVV10 didn't hold a further electron at the defect."], "host_values": {"lattice_constants_Å": {"HSE06": [5.427, 5.524], "r²SCAN+rVV10": [5.407, 5.526], "rev-vdW-DF2": [5.435, 5.551]}, "bonds_in_HSE06_Å": {"S–S": [2.08], "Pd–S": [2.31, 2.32]}, "band_gap_eV": {"HSE06": 2.19, "screened hybrid": 2.76, "r²SCAN+rVV10": 1.44, "rev-vdW-DF2": 1.3, "r²SCAN+rVV10 with spin–orbit coupling": 1.41, "G₀W₀ from r²SCAN, on HSE06's structure": 2.49}, "valence_band_from_the_vacuum_eV": {"HSE06": -6.2, "screened hybrid": -6.53, "r²SCAN+rVV10": -5.75, "rev-vdW-DF2": -5.78, "r²SCAN+rVV10 with spin–orbit coupling": -5.75}, "static_screening_length_in_r²SCAN+rVV10_Å": 24.8, "formation_energy_eV_per_formula_unit": {"HSE06": -1.29, "r²SCAN+rVV10": -0.65, "rev-vdW-DF2": -0.58}}, "states": [{"charge": 1, "method": "HSE06", "net_spin_μB": 0, "structure": "One H lies 1.05 Å beyond the sheet's outer plane of atoms, leaning from its nearest atom, with 1 S at 1.35 Å.", "Bader_charges_e": ["H +0.07"], "charge_correction_eV": 0.75, "nearest_atoms": ["H 0.00 0.00 1.57", "S 0.34 -0.28 0.30", "S -0.87 1.02 -0.77", "Pd -0.27 -2.45 -0.10", "Pd 2.51 0.37 -0.05", "S 1.94 2.54 0.56", "Pd -2.97 0.33 -0.09", "Pd -0.23 3.13 -0.08"], "next_states_found": [{"higher_by_eV": {"HSE06": 0.22}, "net_spin_μB": 0, "structure": "One S lies 1.38 Å inwards and 0.10 Å sideways from a site of S, with 1 H at 1.35 Å, 1 S at 2.09 Å and 2 Pd at 2.29 Å. One H lies 1.44 Å beyond the sheet's outer plane of atoms, with 1 S at 1.35 Å. The sheet bends by 0.5 Å across the cell."}]}, {"charge": 0, "method": "HSE06", "net_spin_μB": 1, "structure": "One H lies 1.56 Å beyond the sheet's outer plane of atoms, leaning from its nearest atom, with 1 S at 1.35 Å. Of the host's atoms, these have drawn apart: S–S from 2.08 to 2.76 Å. The sheet bends by 0.3 Å across the cell.", "largest_moments_μB": ["S 0.67", "S 0.12", "Pd 0.08", "Pd 0.07"], "Bader_charges_e": ["H +0.00"], "nearest_atoms": ["H 0.00 0.00 2.32", "S -0.42 0.31 1.07", "Pd 1.63 0.99 0.19", "Pd -1.04 -1.79 0.30", "S 1.10 -2.43 0.90"], "next_states_found": [{"higher_by_eV": {"HSE06": 0.04}, "net_spin_μB": 1, "structure": "One H lies 0.49 Å beyond the sheet's outer plane of atoms, leaning from its nearest atom, with 1 S at 1.35 Å. Of the host's atoms, these have drawn apart: S–S from 2.08 to 3.24 Å. The sheet bends by 0.4 Å across the cell."}, {"higher_by_eV": {"HSE06": 0.35}, "net_spin_μB": 1, "structure": "One H lies 0.82 Å beyond the sheet's outer plane of atoms, leaning from its nearest atom, with 1 S at 1.35 Å. The sheet bends by 0.4 Å across the cell."}]}, {"charge": -1, "method": "HSE06", "net_spin_μB": 0, "structure": "One H lies 0.20 Å from the sheet's middle plane, leaning from its nearest atom, with 1 S at 1.46 Å. Of the host's atoms, these have drawn apart: S–S from 2.08 to 3.25 Å. The sheet bends by 0.4 Å across the cell.", "Bader_charges_e": ["H +0.22"], "charge_correction_eV": 0.75, "nearest_atoms": ["H 0.00 0.00 0.24", "S 0.76 -0.74 1.24", "S -0.79 0.79 -1.16", "Pd 2.73 -0.03 0.22", "Pd -2.74 0.09 -0.14", "Pd 0.09 -2.78 0.37", "Pd -0.10 2.83 -0.30", "S 1.99 2.14 0.55", "S -1.99 -2.08 -0.47"], "next_states_found": [{"higher_by_eV": {"HSE06": 0.06}, "net_spin_μB": 0, "structure": "One H lies 1.51 Å beyond the sheet's outer plane of atoms, leaning from its nearest atom, with 1 S at 1.36 Å. Of the host's atoms, these have drawn apart: S–S from 2.08 to 3.06 Å. The sheet bends by 0.3 Å across the cell."}]}], "lowest_neutral_shapes_of_the_search": [{"method": "r²SCAN+rVV10, roughly, in the small cell", "above_the_lowest_eV": 0.0, "net_spin_μB": 1, "structure": "One H lies 1.58 Å beyond the sheet's outer plane of atoms, leaning from its nearest atom, with 1 S at 1.36 Å. Of the host's atoms, these have drawn apart: S–S from 2.10 to 2.97 Å. The sheet bends by 0.3 Å across the cell."}, {"method": "r²SCAN+rVV10, roughly, in the small cell", "above_the_lowest_eV": 0.01, "net_spin_μB": 1, "structure": "One H lies 0.50 Å beyond the sheet's outer plane of atoms, leaning from its nearest atom, with 1 S at 1.36 Å. Of the host's atoms, these have drawn apart: S–S from 2.10 to 3.25 Å. The sheet bends by 0.3 Å across the cell."}, {"method": "r²SCAN+rVV10, roughly, in the small cell", "above_the_lowest_eV": 0.42, "net_spin_μB": 1, "structure": "One S lies 1.28 Å inwards and 0.13 Å sideways from a site of S, with 1 H at 1.35 Å, 2 Pd at 2.28 Å and 1 S at 2.46 Å. One H lies 1.33 Å beyond the sheet's outer plane of atoms, leaning from its nearest atom, with 1 S at 1.35 Å. The sheet bends by 0.5 Å across the cell."}, {"method": "r²SCAN+rVV10, roughly, in the small cell", "above_the_lowest_eV": 0.56, "net_spin_μB": 1, "structure": "One H lies 0.35 Å beyond the sheet's outer plane of atoms, with 1 S at 1.49 Å and 1 Pd at 1.76 Å. Of the host's atoms, these have drawn apart: Pd–S from 2.33 to 3.10 Å. The sheet bends by 0.3 Å across the cell."}], "run_times": ["r²SCAN+rVV10 single point in our DFT code (48 atoms): 17 s on 4 vCPUs (AMD EPYC).", "r²SCAN+rVV10 rough relaxations of the search, up to eight in turn, in our DFT code, 23 runs (49 atoms): 43 to 2,475 s each on 4 vCPUs (AMD EPYC, Intel Xeon).", "relaxations with a learned potential, and not DFT (49 atoms): 10 s on one shared H100.", "relaxations with the learned potential PET-MAD, and not DFT (49 atoms): 185 s on 16 vCPUs (AMD EPYC).", "r²SCAN+rVV10 single point in our DFT code, 5 runs (72 to 73 atoms): 36 to 70 s each on 16 vCPUs (AMD EPYC, Intel Xeon).", "r²SCAN+rVV10 relaxation in our DFT code, 11 runs (73 atoms): 40 to 607 s each on 16 vCPUs (AMD EPYC, Intel Xeon).", "HSE06 single point in our DFT code (72 atoms): 9 s on one H200.", "HSE06 relaxation in our DFT code, 12 runs (73 atoms): 10 to 19 s each on one H200.", "HSE06 search for a lower electronic state in our DFT code, 3 runs (73 atoms): 25 to 34 s each on one H200.", "r²SCAN+rVV10 search for a lower electronic state in our DFT code, 5 runs (73 atoms): 102 to 245 s each on 16 vCPUs (AMD EPYC, Intel Xeon).", "screened hybrid single point in our DFT code (72 atoms): 21 s on one H200.", "screened hybrid single point with a search for a lower electronic state in our DFT code, 3 runs (73 atoms): 30 to 64 s each on one H200.", "rev-vdW-DF2 single point in our DFT code (72 atoms): 27 s on 16 vCPUs (Intel Xeon).", "rev-vdW-DF2 relaxation with a search for a lower electronic state in our DFT code, 3 runs (73 atoms): 67 to 118 s each on 16 vCPUs (AMD EPYC, Intel Xeon).", "r²SCAN+rVV10 spin–orbit single point in our DFT code (72 atoms): 13 s on one H200.", "r²SCAN+rVV10 spin–orbit single point with a search for a lower electronic state in our DFT code, 3 runs (73 atoms): 14 to 20 s each on one H200.", "HSE06 search for a lower electronic state in our DFT code, 2 runs (73 atoms): 668 to 761 s each on 32 vCPUs (Intel Xeon)."]}